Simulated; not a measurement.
{"formula": "GaAl2N3", "space_group": "Cc", "property": "point defect", "of": {"defect": "interstitial N"}, "method": {"name": "HSE06 supercell at one k-point, with the atoms held where r²SCAN left them after a search in PBEsol, and corrected for its size", "program": "VASP 6.6.1, with our DFT code for the band gap and the permittivities, and pydefect 0.10.1 for the correction"}, "notes": ["Charges from +3 to −3 were calculated, in a supercell of 96 atoms whose images lie 10.8 Å apart. There, at one mean-value k-point, away from Γ, VASP relaxed 25 defect structures with PBEsol, and then, with r²SCAN, the best at each charge that the defect held. A relaxation stops, often at its first step in the second functional, once it is predicted to gain under 4 meV more in the first or 8 meV in the second, and that gain is counted. One that runs out of steps may have up to 50 meV left. The size correction (after Kumagai and Oba) uses a static permittivity of 8.5 to 8.6 by axis.", "Each charge's spin was chosen at a k-point that splits degenerate levels, and in PBEsol unless another came close there, so a higher one may be the true one. Only its likeliest places were calculated, so a lower one may have been missed. Only the nearest neighbours are listed, so longer bonds may be left out.", "The remaining notes are on the crystal's structure and ground state.", "The gap in r²SCAN is typically 20 to 30% too narrow, by our tests."], "caution": "Some of these results are doubtful; see the notes after them.", "values": {"host_band_gap_eV": 4.57, "stable_charges": [2, 1, 0, -1], "transition_levels": [{"charges": "+2/+1", "above_valence_band_eV": 0.38, "below_conduction_band_eV": 4.19}, {"charges": "+1/0", "above_valence_band_eV": 2.19, "below_conduction_band_eV": 2.37}, {"charges": "0/-1", "above_valence_band_eV": 2.9, "below_conduction_band_eV": 1.67}]}, "structure": {"cell": {"a": 5.403, "b": 9.359, "c": 5.404, "beta": 109.48}, "sites": [["Ga", "4a", 0, 0.0844, 0], ["Al", "4a", 0, 0.2512, 0.4998], ["Al", "4a", 0.4993, 0.0831, 0.4998], ["N", "4a", 0.3692, 0.4123, 0.118], ["N", "4a", 0.3716, 0.245, 0.6281], ["N", "4a", 0.3837, 0.083, 0.1286]], "relaxed_in": "r²SCAN", "starting_structure": "a calculated one from the Alexandria database"}, "ground_state": {"method": "r²SCAN", "program": "our DFT code", "energy_above_hull_meV_per_atom": 18, "magnetic_order": "none"}, "notes_on_the_results": {"notes": ["VASP then ran HSE06 on five of the defect's structures and on the perfect cell, with the atoms held. Those are the states that were stable in r²SCAN or might become so, and the hybrid hasn't tested any other charge. The valence-band top is the perfect cell's highest level, moved by r²SCAN's step from its k-point to the true top, and the gap of 4.6 eV is HSE06's by our DFT code.", "As the Fermi level rises through the gap, the defect's charge goes from +2 to +1, then 0, then −1. (+2/+1) lies 0.38 eV above the valence-band top and 4.19 eV below the conduction-band bottom. (+1/0) lies 2.19 eV above the valence-band top and 2.37 eV below the conduction-band bottom. (0/−1) lies 2.90 eV above the valence-band top and 1.67 eV below the conduction-band bottom.", "Counting from the valence-band top, the study from r²SCAN's energies, in the same gap, has (+3/+2) at 0.13 eV; (+2/+1) at 0.55 eV; (+1/0) at 2.28 eV; (0/−1) at 2.98 eV.", "At a charge of −1, it has 1 N at 1.50 Å and 1 Ga at 1.80 Å, and one N atom has moved 0.7 Å away from it. At a charge of 0, with one unpaired electron and 63% of the atoms' spin on one N, it has 1 N at 1.39 Å. At a charge of +1, with two unpaired electrons and 81% of the atoms' spin on two N, it has 1 N at 1.30 Å. At a charge of +2, with one unpaired electron and 80% of the atoms' spin on two N, it has 1 N at 1.22 Å.", "At a charge of +3, HSE06 leaves a force of 1.9 eV/Å, net of any in the perfect cell, on an atom of a localised state that misses being stable by 0.11 eV, so that state might gain up to some tenths of an eV by relaxing.", "HSE06 often makes so wide a gap too narrow, by a few tenths of an eV or, in the widest, by over 2 eV, so levels may lie further from one edge or both than is given, and one just inside the true gap may be missed.", "The remaining notes are on the crystal's structure and ground state.", "Another structure of this formula, one from the Materials Project in space group Cm, lies 12 meV per atom below the crystal."], "on_the_method": {"known_error": "This sort of defect wasn't checked systematically, but donors' levels deeper than 0.1 eV were 0.3 eV from measured ones on average, and anion vacancies' 0.5 eV."}}, "run_times": {"this_property": ["Our DFT code, r²SCAN single point (12 atoms, 80 k-points): 8 s on 4 vCPUs (AMD EPYC).", "Our DFT code, HSE06 single point with band energies (12 atoms, 36 k-points, bands at 1 k-point): 21 s on 16 vCPUs (AMD EPYC).", "Our DFT code, r²SCAN single point with band energies (12 atoms, 135 k-points, bands at 4 k-points): 12 s on 4 vCPUs (AMD EPYC).", "Our DFT code, r²SCAN DFPT Γ-point phonons, permittivity and Born charges with their ground state (12 atoms, 80 k-points, further k-points of its own for the field's response): 26 s on 16 vCPUs (AMD EPYC).", "pydefect, finite-size charge corrections, 33 runs: 2 to 4 s each on 4 vCPUs, summing to 84 s.", "Its runs, timed or not, include those on the perfect crystal, and the semilocal search for the defect's structures."]}}